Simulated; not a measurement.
{"material": "amorphous Al₆₇Si₃₃ oxide", "family": "silicate glasses and oxynitrides", "design": {"base": "Al", "second": "Si", "second_percent": 33, "third": null, "third_percent": 0, "fourth": null, "fourth_percent": 0, "nitrogen": 0}, "nominal_atomic_percent": {"Al": 25.14, "O": 62.48, "Si": 12.38}, "method": "One cell of this glass, which learned potentials quenched from the melt and DFT then relaxed. One cell's values scatter about the glass's. Springs kept the hot anions from pairing. So fast a quench leaves more disorder than a real glass has, and the composition may really crystallise or unmix. VASP then calculated the cells in r²SCAN+rVV10 at one k-point, without spin. A cell counts as relaxed if no force is over 0.15 eV/Å. A learned potential proposes how the ions follow a strain or a field, and directions in which it slides are pinned. That can leave one cell's modulus a fifth too high. The moduli are Voigt's averages, an upper bound. Neighbours are counted within 1.32 times the cation's usual distance to its three nearest anions, and their means are over the cations. The mean bond length averages each kind of bond's median. The formation energy is from the elements' crystals and molecules, whose runs had their own cutoff and k-meshes, with no correction. The electrons' responses are plain r²SCAN's. The spectrum is of independent electrons on a finer mesh, with the empty bands raised by HSE06's shift. Tauc's line is fitted where α is 30,000 to 200,000 per cm, and no gap is given where it ends well below the cells' lowest transitions. The index is at 633 nm, from ε∞ in a finite field, with that spectrum's dispersion.", "check_against_measurements": {"summary": "Against measurements on dense films and bulk glasses of oxides and oxynitrides, this method's mean error, and its root-mean-square error in a change, were: density 1% low and 5% (45 cases); Young's modulus 18% low and 21% (29 cases); index 1% high and 3% (34 cases); dielectric constant κ 3% low and 37% (76 cases); Tauc gap 13% low and 23% (31 cases, and 1 with no value). Over amorphous materials of all sorts, they were 1% high and 2% for 50 bond lengths, and 1% high and 13% for 53 coordination numbers. No formation energy or thermal conductivity was compared.", "properties": {"density": {"bar": "met", "least_change_taken_as_resolved": "12%"}, "Young's modulus": {"bar": "missed, with an error in a change of 21% (23% among films), against a bar of 11% and 64% for predicting no change", "least_change_taken_as_resolved": "26%"}, "refractive index": {"bar": "missed, with an error in a change of 4.1% among films, against a bar of 3.5% and 19% for predicting no change", "least_change_taken_as_resolved": "7%"}, "dielectric constant κ": {"bar": "missed, with an error in a change of 37% (45% among films), against a bar of 15% and 90% for predicting no change", "least_change_taken_as_resolved": "57%"}, "Tauc gap": {"bar": "missed, with an error in a change of 23%, against a bar of 9% and 39% for predicting no change", "least_change_taken_as_resolved": "26%"}, "mean bond length": {"bar": "missed, with an error in a change of 2.7% among films, against a bar of 2% and 22% for predicting no change", "least_change_taken_as_resolved": "4%"}, "mean coordination number": {"bar": "missed, with an error in a change of 13% (15% among films), against a bar of 10% and 69% for predicting no change", "least_change_taken_as_resolved": "17%"}}}, "atoms_in_the_cell": {"Al": 24, "O": 60, "Si": 12}, "density_g_per_cm3": 2.854, "youngs_modulus_gpa": 123.289, "mean_coordination": 4.167, "mean_bond_length_angstrom": 1.73, "formation_energy_ev_per_atom": -3.119, "static_dielectric_constant": 6.771, "refractive_index": 1.611, "tauc_gap_ev": 5.872, "bulk_modulus_gpa": 86.872, "shear_modulus_gpa": 48.79, "electronic_dielectric_constant": 2.561, "hse06_gap_between_levels_at_gamma_ev": 5.327, "failures": [], "structure_from_the_learned_potential": {"cubic_cell_side_angstrom": 10.425, "positions_angstrom": {"Al": [[5.767, 5.418, 2.647], [8.654, 6.517, 0.169], [10.389, 6.677, 8.021], [5.406, 3.747, 10.191], [0.481, 7.407, 5.332], [2.878, 3.367, 8.861], [2.584, 8.523, 8.52], [1.83, 10.226, 2.222], [8.931, 0.256, 0.138], [3.339, 7.041, 3.72], [0.972, 5.196, 0.107], [1.772, 9.697, 4.861], [3.578, 0.417, 7.457], [0.346, 4.696, 5.293], [4.631, 0.505, 3.551], [8.66, 0.722, 6.119], [6.607, 1.285, 8.456], [5.191, 8.477, 1.77], [6.329, 8.236, 4.061], [10.353, 9.713, 7.643], [2.438, 2.328, 5.955], [0.137, 2.664, 7.782], [1.379, 0.718, 9.817], [4.856, 7.77, 6.402]], "O": [[5.691, 9.598, 3.058], [9.212, 3.664, 8.199], [1.677, 4.995, 4.143], [4.096, 5.35, 3.488], [5.27, 3.481, 6.306], [7.69, 5.173, 9.991], [5.18, 0.519, 8.077], [10.141, 6.197, 9.678], [8.507, 9.636, 7.112], [0.866, 8.205, 8.189], [1.652, 6.317, 1.273], [8.047, 8.038, 3.839], [4.625, 4.38, 8.715], [5.198, 1.039, 5.114], [0.633, 6.052, 6.506], [1.58, 9.048, 0.996], [2.41, 0.525, 5.979], [2.129, 1.135, 1.039], [3.9, 2.678, 10.291], [7.243, 1.673, 6.718], [8.917, 10.185, 1.81], [0.375, 9.1, 5.918], [7.413, 0.085, 9.564], [1.974, 7.855, 4.485], [6.77, 2.89, 9.266], [1.284, 2.293, 9.073], [10.272, 10.294, 9.453], [3.556, 7.806, 2.065], [2.479, 10.28, 8.785], [3.187, 2.89, 4.504], [3.004, 10.206, 3.525], [4.522, 1.535, 2.158], [2.75, 3.549, 2.057], [3.107, 7.595, 9.852], [3.274, 2.287, 7.489], [4.738, 6.094, 6.757], [5.494, 9.004, 0.196], [8.971, 6.4, 1.843], [3.673, 8.807, 7.152], [5.579, 4.419, 1.304], [8.691, 0.592, 4.423], [6.022, 7.13, 2.499], [4.63, 7.777, 4.64], [0.173, 3.99, 1.024], [6.58, 8.224, 5.911], [10.274, 1.852, 2.616], [1.006, 3.317, 6.341], [6.846, 2.906, 4.358], [7.397, 5.36, 3.685], [10.085, 1.079, 7.087], [0.567, 10.067, 3.467], [1.95, 4.782, 9.176], [6.506, 8.27, 8.286], [9.301, 3.825, 4.843], [9.119, 1.975, 0.238], [8.799, 7.139, 7.351], [6.977, 4.875, 7.54], [8.077, 8.16, 10.314], [9.875, 6.363, 4.352], [8.327, 3.433, 2.309]], "Si": [[2.392, 7.647, 0.853], [6.802, 8.935, 9.738], [6.076, 2.273, 5.621], [9.611, 2.862, 1.482], [3.365, 2.244, 1.346], [7.667, 8.224, 7.128], [8.075, 3.808, 3.844], [7.815, 4.175, 8.751], [9.582, 0.44, 3.1], [2.894, 4.146, 3.558], [5.374, 4.76, 7.311], [8.623, 6.642, 3.354]]}}, "structure_relaxed_by_dft": {"cubic_cell_side_angstrom": 10.42, "positions_angstrom": {"Al": [[5.765, 5.418, 2.641], [8.656, 6.522, 0.175], [10.391, 6.672, 8.022], [5.395, 3.739, 10.188], [0.487, 7.411, 5.332], [2.875, 3.363, 8.858], [2.585, 8.519, 8.514], [1.83, 10.207, 2.224], [8.925, 0.242, 0.136], [3.331, 7.038, 3.717], [0.972, 5.191, 0.102], [1.777, 9.7, 4.864], [3.577, 0.421, 7.456], [0.344, 4.701, 5.291], [4.634, 0.504, 3.55], [8.658, 0.723, 6.12], [6.609, 1.286, 8.451], [5.191, 8.476, 1.771], [6.329, 8.228, 4.06], [10.352, 9.71, 7.64], [2.441, 2.333, 5.952], [0.14, 2.668, 7.778], [1.374, 0.721, 9.813], [4.847, 7.765, 6.389]], "O": [[5.694, 9.594, 3.058], [9.211, 3.669, 8.192], [1.678, 5.001, 4.142], [4.094, 5.351, 3.475], [5.268, 3.481, 6.304], [7.698, 5.176, 9.993], [5.178, 0.528, 8.07], [10.143, 6.203, 9.681], [8.504, 9.631, 7.104], [0.868, 8.203, 8.187], [1.673, 6.289, 1.274], [8.048, 8.042, 3.846], [4.621, 4.376, 8.713], [5.198, 1.032, 5.116], [0.637, 6.052, 6.506], [1.558, 9.022, 1.009], [2.412, 0.532, 5.978], [2.124, 1.12, 1.038], [3.886, 2.68, 10.287], [7.242, 1.674, 6.718], [8.919, 10.167, 1.807], [0.378, 9.103, 5.918], [7.412, 0.082, 9.55], [1.976, 7.86, 4.484], [6.764, 2.892, 9.258], [1.282, 2.293, 9.072], [10.268, 10.284, 9.448], [3.556, 7.806, 2.067], [2.477, 10.275, 8.783], [3.199, 2.897, 4.507], [3.008, 10.203, 3.525], [4.522, 1.537, 2.157], [2.731, 3.542, 2.058], [3.113, 7.594, 9.848], [3.272, 2.29, 7.487], [4.727, 6.092, 6.748], [5.486, 9.006, 0.196], [8.979, 6.408, 1.848], [3.67, 8.807, 7.143], [5.575, 4.407, 1.307], [8.684, 0.603, 4.422], [6.026, 7.128, 2.49], [4.631, 7.766, 4.63], [0.162, 3.986, 1.008], [6.574, 8.212, 5.906], [10.268, 1.847, 2.603], [1.006, 3.318, 6.335], [6.839, 2.91, 4.356], [7.396, 5.365, 3.684], [10.078, 1.082, 7.094], [0.57, 10.067, 3.476], [1.945, 4.781, 9.162], [6.5, 8.261, 8.281], [9.301, 3.823, 4.839], [9.099, 1.965, 0.233], [8.799, 7.132, 7.357], [6.974, 4.88, 7.541], [8.068, 8.158, 10.314], [9.875, 6.361, 4.359], [8.318, 3.433, 2.306]], "Si": [[2.394, 7.634, 0.856], [6.793, 8.935, 9.73], [6.074, 2.271, 5.622], [9.598, 2.857, 1.472], [3.354, 2.237, 1.347], [7.664, 8.217, 7.124], [8.07, 3.809, 3.843], [7.813, 4.177, 8.751], [9.578, 0.434, 3.1], [2.896, 4.149, 3.556], [5.37, 4.76, 7.307], [8.623, 6.644, 3.359]]}}, "run_times": ["melt and quench on the learned potential PET-MAD-S 1.6, 4 runs (96 to 101 atoms): 2,805 to 3,543 s each on 4 vCPUs (Intel Xeon).", "r²SCAN+rVV10 relaxation in VASP, 6 runs (96 to 104 atoms): 166 to 323 s each on 16 vCPUs (AMD EPYC, Intel Xeon).", "r²SCAN response to a field in VASP, 4 runs (96 to 104 atoms): 669 to 957 s each on 16 vCPUs (AMD EPYC, Intel Xeon).", "r²SCAN+rVV10 force constants in VASP, 4 runs (96 to 104 atoms): 346 to 507 s each on 16 vCPUs (AMD EPYC).", "r²SCAN+rVV10 elastic constants in VASP, 6 runs (96 to 104 atoms): 519 to 802 s each on 16 vCPUs (AMD EPYC, Intel Xeon).", "HSE06 levels in VASP, 4 runs (96 to 104 atoms): 107 to 150 s each on 16 vCPUs (AMD EPYC, Intel Xeon).", "r²SCAN optical spectrum in VASP, 4 runs (96 to 104 atoms): 304 to 625 s each on 16 vCPUs (AMD EPYC, Intel Xeon).", "r²SCAN response to a field in VASP (again, by damped steps, as the Born charges had missed their sum rule) (101 atoms): 939 s on 16 vCPUs (Intel Xeon).", "melt and quench on the learned potential PET-MAD-S 1.6 (with VASP's single points, to correct its pressure), 2 runs (104 atoms): 7,001 to 7,084 s each on 4 vCPUs (AMD EPYC)."]}